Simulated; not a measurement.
{"formula": "Mg2TeSe", "space_group": "I-42d", "property": "lattice thermal conductivity", "of": {"temperature_K": 300}, "method": {"name": "the phonons' Boltzmann equation with three-phonon, four-phonon and isotope scattering, and wave-like tunnelling between branches, on forces from r²SCAN+rVV10", "program": "The DFT code, phono3py 4.13 and FourPhonon 1.3, with our own scripts for the force constants", "known_error": "In our test of r²SCAN near 300 K on 44 crystals that are bonded in three dimensions, it lay typically 13% above single crystals' measured values and 50% above polycrystals', and one in ten was off by a factor of 2."}, "notes": ["Te and Se are ordered here on sites with like surroundings, over which a real sample may mix them at random. The conductivity is the ordered model's. Scattering by disorder is left out, so the disordered alloy's may be several times lower, above all where it mixes unlike masses.", "The conductivity is a mean over directions, for the perfect lattice as it is at 0 K, whether or not that survives to this temperature.", "The force constants were fitted to the forces in 140 randomly displaced supercells, with Born charges found by perturbation theory with r²SCAN.", "The strongest bonds set the cubic forces' share, which says little of a loosely held atom.", "The carriers' medians are weighted by the heat that each mode carries, and that of the free path needn't be the product of the other two. These medians follow whichever modes still carry the heat, so more scattering can raise them.", "Branches are counted from the lowest at each wavevector.", "The phonons' mesh has 1,210 wavevectors, and a listed mode's share of the heat is that of all its equivalent wavevectors together. The modes nearest Γ also stand for the longer waves that the mesh misses, so their shares, and those of the lowest frequencies, depend on the mesh.", "Tunnelling between branches is in the conductivity, and is left out of the shares of the heat and of the medians.", "The grains' walls are taken to scatter every phonon. The values by axis within one grain have the bulk crystal's tunnelling.", "Wavevectors q are in the reciprocal axes of the conventional cell.", "The values leave out spin–orbit coupling.", "The remaining notes are on the crystal's structure and ground state.", "The gap in r²SCAN+rVV10 is typically 20 to 30% too narrow, by our tests.", "With spin–orbit coupling a gap in r²SCAN+rVV10 is usually too narrow, so it needn't be nearer the real one than the gap without."], "values": {"conductivity_W_per_m_K": 10, "conductivity_by_axis_W_per_m_K": {"a": 10, "b": 10, "c": 9.7}, "isotopically_pure_conductivity_W_per_m_K": 10, "conductivity_in_100_nm_grains_W_per_m_K": 4.7, "conductivity_by_axis_within_one_100_nm_grain_W_per_m_K": {"a": 4.8, "b": 4.8, "c": 4.5}, "frequency_below_which_heat_is_carried_in_100_nm_grains_cm-1": {"50%": 53, "90%": 101}, "percent_of_heat_by_the_lowest_three_branches_in_100_nm_grains": 54, "lattice_thermal_diffusivity_mm2_per_s": 7.7, "isochoric_heat_capacity_MJ_per_m3_K": 1.3, "heat_carriers": {"median_free_path_nm": 120, "median_speed_km_per_s": 2.1, "median_lifetime_ps": 44, "percent_of_heat_capacity_that_carries_half_the_heat": 1.3}, "frequency_below_which_heat_is_carried_cm-1": {"50%": 38, "90%": 84}, "percent_of_heat_by_frequency_cm-1": {"0 to 20": 21, "20 to 40": 32, "40 to 60": 23, "60 to 80": 12, "80 to 100": 7, "100 to 120": 3, "over 120": 2}, "percent_of_heat_by_branch": {"1": 24, "2": 30, "3": 20, "4": 3, "5": 4, "6": 5, "7 to 24": 14}, "modes_that_carry_the_most_heat": [{"branch": 3, "at": "q = (1/11, 0, 1/5)", "equivalent_wavevectors": 8, "frequency_cm-1": 31, "speed_km_per_s": 4.1, "lifetime_ps": 110, "percent_of_heat": 3.6}, {"branch": 1, "at": "q = (1/11, 0, 0)", "equivalent_wavevectors": 4, "frequency_cm-1": 11, "speed_km_per_s": 2.3, "lifetime_ps": 640, "percent_of_heat": 3.5}, {"branch": 3, "at": "q = (1/11, 0, 0)", "equivalent_wavevectors": 4, "frequency_cm-1": 19, "speed_km_per_s": 3.9, "lifetime_ps": 210, "percent_of_heat": 3.4}, {"branch": 2, "at": "q = (1/11, 0, 0)", "equivalent_wavevectors": 4, "frequency_cm-1": 12, "speed_km_per_s": 2.3, "lifetime_ps": 550, "percent_of_heat": 3.1}, {"branch": 2, "at": "q = (1/11, 0, 1/5)", "equivalent_wavevectors": 8, "frequency_cm-1": 20, "speed_km_per_s": 2.6, "lifetime_ps": 200, "percent_of_heat": 2.5}, {"branch": 3, "at": "q = (1/11, 1/11, 0)", "equivalent_wavevectors": 4, "frequency_cm-1": 30, "speed_km_per_s": 4.2, "lifetime_ps": 140, "percent_of_heat": 2.1}, {"branch": 2, "at": "q = (0, 0, 1/5)", "equivalent_wavevectors": 2, "frequency_cm-1": 13, "speed_km_per_s": 2.4, "lifetime_ps": 490, "percent_of_heat": 1.6}, {"branch": 1, "at": "q = (0, 0, 1/5)", "equivalent_wavevectors": 2, "frequency_cm-1": 13, "speed_km_per_s": 2.4, "lifetime_ps": 490, "percent_of_heat": 1.6}], "heat_capacity_weighted_anharmonic_linewidth_percent_of_frequency": 0.73, "cubic_forces_at_classical_thermal_displacements_percent_of_harmonic": 22, "four_phonon_percent_of_heat_carrying_phonons_scattering": 14, "tunnelling_percent_of_conductivity": 1}, "structure": {"cell": {"a": 6.189, "c": 12.314}, "sites": [["Mg", "8d", 0.2773, 0.25, 0.125], ["Te", "4a", 0, 0, 0], ["Se", "4b", 0, 0, 0.5]], "relaxed_in": "r²SCAN+rVV10", "starting_structure": "a calculated one from the Alexandria database"}, "ground_state": {"method": "r²SCAN+rVV10", "program": "dft", "energy_above_hull_meV_per_atom": 22, "magnetic_order": "none"}, "notes_on_the_results": {"notes": ["The conductivity would be 18% higher without four-phonon scattering, and 1% lower in the relaxation-time approximation.", "Our own correction for the longest sound waves, which phono3py's mesh samples poorly, gives 11% of the conductivity.", "By the fitted force constants, the lowest optical mode at Γ is 65 cm⁻¹, moving the atoms mostly perpendicular to c, with 68% of its kinetic energy on Te, 19% on Mg and 13% on Se; and the lowest mode of the waves that double the cell, at q = (1/2, 1/2, 0), is 44 cm⁻¹, with 71% of its kinetic energy on Te, 17% on Mg and 12% on Se.", "A separate calculation of its harmonic spectrum, by frozen waves, found no imaginary mode at its own wavevectors.", "The remaining notes are on the crystal's structure and ground state.", "An estimate puts this formula's other structure higher. It rests on a stored DFT result in the DFT code's r²SCAN, shifted by a fit to the scale of the DFT code's r²SCAN+rVV10. Only the shift depends on a structure that a learned potential relaxed."]}, "run_times": {"this_property": ["Drawing of randomly displaced supercells: 1 s on 4 vCPUs (AMD EPYC).", "r²SCAN+rVV10 single point, 128 runs: from 6 s (24 atoms, 12 k-points) to 24 s (40 atoms, 12 k-points) on 16 vCPUs (AMD EPYC), summing to 28 min.", "r²SCAN+rVV10 single point, 16 runs (24 atoms, 9 k-points): 15 to 22 s each on 4 vCPUs (AMD EPYC), summing to 5.1 min.", "r²SCAN DFPT permittivity and Born charges with their ground state (8 atoms, 75 k-points, further k-points of its own for the field's response): 12 s on 16 vCPUs (AMD EPYC).", "phono3py and FourPhonon, phonon Boltzmann transport with three-phonon scattering and randomly sampled four-phonon processes, after a fit of force constants to given forces (8 atoms, 1,210 three-phonon q-points): 2.7 min on 16 vCPUs (AMD EPYC).", "Together these used 8.7 vCPU-hours."]}}